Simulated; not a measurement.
{"formula": "CaCrFeC2", "space_group": "I-4m2", "property": "magnetic ground state among collinear orders", "method": {"name": "r²SCAN", "program": "dft", "known_error": "On metals of V to Ni other than oxides and halides in our tests, it told rightly whether a magnet has a net moment or is an antiferromagnet in 82 of 96, made strong magnets' net moments 14% too large on average, and gave moments to 13 of 22 that have no magnetic order. Its competing phases and elements may have used any of our builds. Put on one zero, their energies agreed within 0.13 meV per atom in nine of ten, but about one magnetic run in fifty ended in another state."}, "notes": ["The moments are spins alone, and a site's is that within a sphere whose radius is about 0.4 of its atom's shortest bond.", "r²SCAN puts the magnetic metals Cr, Fe and Co too low in energy beside many of their compounds, so one that has been made can seem unstable, most of all where that element is among its competing phases.", "Plain r²SCAN's moments in the antiferromagnetic metals that we tested were about right where the measured ones are large, but 1 to 2 μB too high where those are about 2 μB or less. Plain r²SCAN also gives moments, small or large, to many metals that have no magnetic order."], "caution": "Some of these results are doubtful; see the notes after them.", "structure": {"cell": {"a": 3.502, "c": 10.18}, "sites": [["Ca", "2a", 0, 0, 0], ["Cr", "2c", 0, 0.5, 0.25], ["Fe", "2d", 0, 0.5, 0.75], ["C", "4e", 0, 0, 0.3354]], "relaxed_in": "r²SCAN", "starting_structure": "a calculated one from the Alexandria database"}, "values": {"magnetic_order": "antiferromagnetic", "kind_of_order_is_decided_in_this_method": true, "net_moment_μB_per_formula_unit": 0.0, "site_moments_μB": {"Cr": [1.16, -1.16], "Fe": [1.47, -1.47], "C": [0.1, -0.1]}, "list_of_orders": [{"order": "the ground state's order (spins opposed in none of the Cr–Fe pairs at 2.48 Å, none of the Cr–Cr pairs at 3.50 Å and all of the Cr–Fe pairs at 5.10 Å)", "energy_meV_per_magnetic_atom": -7.2}, {"order": "spins opposed in none of the Cr–Fe pairs at 2.48 Å, none of the Cr–Cr pairs at 3.50 Å and half of the Cr–Fe pairs at 5.10 Å", "energy_meV_per_magnetic_atom": -2.8}, {"order": "parallel spins", "energy_meV_per_magnetic_atom": 0}, {"order": "Cr opposed to Fe (spins opposed in all of the Cr–Fe pairs at 2.48 Å, none of the Cr–Cr pairs at 3.50 Å and all of the Cr–Fe pairs at 5.10 Å)", "energy_meV_per_magnetic_atom": 92}]}, "ground_state": {"method": "r²SCAN", "program": "dft", "energy_above_hull_meV_per_atom": 130}, "notes_on_the_results": {"notes": ["By their coarse meshes of k-points, the list's energies can be several meV off.", "Spins are parallel out to 4.95 Å, and opposed in all of the Cr–Fe pairs at 5.09 Å and in none at 5.54 Å. The spins form alternating (001) layers, 5.1 Å apart.", "This is the lowest state found from 17 collinear starts. The list's distances and energies, per Cr or Fe atom, are from rougher runs with fewer k-points, on the structure relaxed from parallel spins. With the two compared states relaxed and with the full k-points, this state lies 7.4 meV per Cr or Fe atom below parallel spins. The list leaves out further states, from +58 up."]}}